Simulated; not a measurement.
{"step": "SiH2OC(CH3)(CHC(CH3)(O))* → acac* + SiH2*", "abbreviations": {"acac": "acetylacetonate, C5H7O2"}, "face": "Rh(111)", "about": "Part of a network of reactions for the thermal atomic layer deposition of Rh on itself. The slab was cut from the crystal at rev-vdW-DF2's lattice (a = 3.811 Å), and is 6.6 Å thick, with its lowest 50% of atoms held. In rev-vdW-DF2's tests of this slab with Cl, CO and an adatom, a finer k-mesh than the energies' moved an energy of adsorption by up to 0.01 eV (0.6%), a wider cell (where the site was the same) by 0.04 eV (2.1%), and more held layers by 0.06 eV (3.0%), where the percentages are of those energies' mean size. The clean slab has no moment in rev-vdW-DF2, but r²SCAN+rVV10 has a magnetic state that is 3 meV an atom lower, which isn't used.", "method": "Plane-wave PAW DFT in our DFT code. rev-vdW-DF2 made the structures and vibrations, from starts that learned potentials proposed, and r²SCAN+rVV10, optB88-vdW and RPBE are single points on those structures. optB88-vdW is close kin to rev-vdW-DF2, so their agreement shows little, and RPBE has no dispersion, so it binds large fragments too weakly. A star marks what is adsorbed. Each fragment is alone in its cell on a clean face, where a film that grows is crowded and rough. Energies are electronic, with no zero-point energy unless they say so. The slab is Rh64, with its lowest 32 atoms held, in a cell of 1.01 nm² by 25 Å, with a dipole correction. Its k-mesh is 2×2 shifted for structures and 3×3 shifted for energies, which are extrapolated from a Gaussian smearing of 0.2 eV. Each energy had a search for lower electronic states. rev-vdW-DF2's also tested for a magnet, and the other methods have spin only where it found one. Wavenumbers are with the slab held still, so by the reduced mass the stretch of a bond to one of its atoms is too low, by up to about half where that atom is much the lighter. Reactants and products are each at their lowest found, and apart, from runs that aren't among those timed here. Atoms count as bonded within 1.22 times the sum of their covalent radii plus 0.1 Å, and hollows of different stacking aren't told apart.", "search": "The learned potential PET-MAD began 36 scans and 80 guesses with the bonds half made, and refined the lowest, which it also tried at 24 other places. Another learned potential climbed from 32 copies of the lowest tops. DFT tried 1 of the lowest paths, and a lower one may exist. Moves between sites and conformers are taken to be faster than the step. One calculator jumped between all these structures, which is the likely cause of any warning on its trajectory's energy.", "known_errors": ["Against 15 barriers of small molecules on Ru, Rh, Ir and NiAl, derived from measurements (three are those of functionals that match molecular beams, one of them RPBE), the mean absolute error was 0.41 eV (46% of the mean size) in rev-vdW-DF2, 0.50 (55%) in r²SCAN+rVV10, 0.35 (39%) in optB88-vdW and 0.16 (18%) in RPBE. On average rev-vdW-DF2 put the 7 from the gas 0.56 eV (77%) too low, the 5 splittings on the surface 0.29 eV (31%) too low and the 3 recombinations 0.28 eV (22%) too high. In rev-vdW-DF2, 29 differences between them of over 0.2 eV (0.87 on average) were 58% off, and 86% had the right sign. So rev-vdW-DF2 missed our pass mark (0.2 eV and 25%, with differences under 50% off and 85% right in sign). RPBE met it. Trends between faces are barely tested. No measured case had a halogen, a precursor or a large ligand, or was on Mo or a silicide.", "A random 162 steps were searched again on PET-MAD alone, about three times as hard and from another seed. In rev-vdW-DF2 its top was over 0.1 eV lower (about 14% of a typical barrier) in 24, and that much higher in 11. Only 10 of the lower ones were converged saddles that lead to the products, and those were at most 0.5 eV lower.", "As a test of the program alone, VASP made r²SCAN+rVV10 single points on the same structures for 1099 steps of smaller fragments without spin. Its barriers differed from our DFT code's by a mean 0.004 eV (0.6% of their mean size), and by at most 0.03."], "outcome": "On the lowest proposed path DFT couldn't converge this step's saddle, so the barrier is only an estimate, which may be too high or too low. The top is no stationary point: DFT relaxed it with its reacting coordinates held where PET-MAD's path was highest, and with springs on any other bond within the adsorbate that was about to part. Its distances from the slab were held too, as a first relaxation slid away from that point or was otherwise unsound. ", "in_rev-vdW-DF2": {"apart": {"acac*": "C to 1 Rh (×3); O to 2 Rh; O to 1 Rh", "SiH2*": "Si to 3 Rh; H to 1 Rh (×2)"}, "at_the_top": {"bonds_to_the_slab_Å": {"O6–Rh(s)": [2.14], "C7–Rh(s)": [2.17], "Si15–Rh(s)": [2.26, 2.35, 2.45], "H16–Rh(s)": [1.67], "H17–Rh(s)": [1.66]}, "own_bonds_Å": {"C1–C5": 1.51, "C5–O6": 1.28, "C5–C7": 1.46, "C7–C9": 1.47, "C9–C10": 1.51, "C9–O14": 1.26, "Si15–H16": 1.77, "Si15–H17": 1.77}, "bader_charge_e": 0.2, "bader_charges_e": {"C1": -0.01, "C5": 0.76, "O6": -1.07, "C7": -0.13, "C9": 0.84, "C10": -0.01, "O14": -1.12, "Si15": 1.23}, "work_function_eV": {"clean": 5.43, "with_it": 4.59}, "d_band_centre_of_the_bonded_atoms_when_clean_eV": -1.77, "largest_move_of_a_slab_atom_Å": 0.13, "wavenumbers_cm-1": "75i 50 66 84 106 116 133 151 222 229 234 294 304 312 340 347 415 422 487 537 554 569 671 743 786 822 858 955 963 968 1000 1207 1236 1297 1324 1333 1352 1379 1396 1412 1426 1476 1566 1602 2835 2909 2949 2963 2981 3045 3046", "structure_Å": "C1 0.00 0.00 3.04; H2 1.06 -0.26 3.04; H3 -0.37 0.02 4.08; H4 -0.56 -0.79 2.51; C5 -0.16 1.37 2.43; O6 0.92 2.02 2.18; C7 -1.43 2.06 2.25; H8 -1.33 3.15 2.34; C9 -2.78 1.59 2.60; C10 -3.09 0.16 2.98; H11 -4.18 0.02 2.96; H12 -2.62 -0.58 2.31; H13 -2.72 -0.04 4.00; O14 -3.74 2.40 2.64; Si15 -4.04 4.81 1.79; H16 -5.72 4.26 1.77; H17 -4.30 6.56 1.76; Rh(s) 1.23 1.90 0.07; Rh(s) -1.49 1.86 0.09; Rh(s) -5.56 4.19 0.11; Rh(s) -4.17 6.58 0.10; Rh(s) -2.76 4.21 0.03"}}, "notes": ["SiH2OC(CH3)(CHC(CH3)(O))* has no energy, as it relaxed to cyclo[C(CH3)CHC(CH3)OSiO]* + 2 H*."], "run_times": ["a search for a fragment's poses with the learned potential PET-MAD (81 atoms): 799 s on 16 vCPUs (AMD EPYC).", "a search for a step's saddles with the learned potential PET-MAD (81 atoms): 4,556 s on 16 vCPUs (AMD EPYC).", "rev-vdW-DF2 search for a saddle and its ends in our DFT code, with the learned potential PET-MAD choosing the steps, 2 runs (81 atoms): 176 to 1,495 s each on 16 vCPUs (AMD EPYC).", "rev-vdW-DF2 relaxation of a slab in our DFT code (64 atoms): 27 s on 16 vCPUs (AMD EPYC).", "rev-vdW-DF2 single point on a slab in our DFT code, with a search for lower electronic states, 3 runs (64 to 81 atoms): 18 to 424 s each on 16 vCPUs (AMD EPYC).", "r²SCAN+rVV10 single point on a slab in our DFT code, with a search for lower electronic states, 2 runs (64 to 81 atoms): 101 to 154 s each on 16 vCPUs (AMD EPYC).", "optB88-vdW single point on a slab in our DFT code, with a search for lower electronic states, 2 runs (64 to 81 atoms): 40 to 85 s each on 16 vCPUs (AMD EPYC).", "RPBE single point on a slab in our DFT code, with a search for lower electronic states, 2 runs (64 to 81 atoms): 29 to 46 s each on 16 vCPUs (AMD EPYC).", "searches for saddles and their ends with a learned potential, and not DFT (81 atoms): 16 s on one shared H100.", "rev-vdW-DF2 relaxation of a held top in our DFT code, with the learned potential PET-MAD choosing the steps (81 atoms): 116 s on 16 vCPUs (AMD EPYC).", "rev-vdW-DF2 force constants of an adsorbate by finite differences in our DFT code, 3 runs (81 atoms): 500 to 845 s each on 16 vCPUs (AMD EPYC)."]}